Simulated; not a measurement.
{"fragment": "SiBr2I2", "formula": "SiBr2I2", "face": "tetragonal WSi₂(112)", "about": "Part of a network of reactions for the thermal atomic layer deposition of WSi2 on itself. The slab was cut from the crystal at rev-vdW-DF2's lattice (a = 3.226, c = 7.858 Å), and is 8.4 Å thick, with its lowest 57% of atoms held and Si outermost. In rev-vdW-DF2 it had the lowest surface energy of 19 endings of 9 low-index faces that aren't polar, each in its smallest cell, at chemical potentials midway between those of the film's equilibria with its two neighbouring solids. In rev-vdW-DF2's tests of this slab with Cl, CO and an adatom, a finer k-mesh than the energies' moved an energy of adsorption by up to 0.005 eV (0.3%), a wider cell (where the site was the same) by 0.04 eV (2.4%), and more held layers by 0.09 eV (5.5%), where the percentages are of those energies' mean size. Its outer atoms shift off their symmetric places, in patterns that lie within 0.02 eV a cell of one another. The film is taken to be this form of the crystal, though it may grow in another, or be amorphous.", "method": "Plane-wave PAW DFT. rev-vdW-DF2 made the structures and vibrations, from starts that learned potentials proposed, and r²SCAN+rVV10, optB88-vdW and RPBE are single points on those structures. optB88-vdW is close kin to rev-vdW-DF2, so their agreement shows little, and RPBE has no dispersion, so it binds large fragments too weakly. A star marks what is adsorbed. Each fragment is alone in its cell on a clean face, where a film that grows is crowded and rough. Energies are electronic, with no zero-point energy unless they say so. The slab is W24Si60, with its lowest 48 atoms held, in a cell of 1.24 nm² by 27.5 Å, with a dipole correction. Its k-mesh is 2×2 shifted for structures and 3×3 for energies, which are extrapolated from a Gaussian smearing of 0.2 eV. Each energy had a search for lower electronic states. rev-vdW-DF2's also tested for a magnet, and the other methods have spin only where it found one. Free molecules and solids were relaxed in rev-vdW-DF2 too, in cells and meshes of their own, and each method has one cutoff for them and the slab. Atoms count as bonded within 1.22 times the sum of their covalent radii plus 0.1 Å, and hollows of different stacking aren't told apart. Wavenumbers are with the slab held still, so by the reduced mass the stretch of a bond to one of its atoms is too low, by up to about half where that atom is much the lighter.", "search": "The learned potential PET-MAD relaxed 112 starts, which were made by bringing the free molecule down onto the face, so a form that lies behind a barrier isn't among them. It then tried 96 changes to the lowest. Another learned potential relaxed 144 more starts. DFT relaxed 7 of the proposed structures. Its state came from none of those searches' starts, but from a second search or a saddle's descent.", "known_errors": ["Against 9 binding energies of H, O and small molecules on Ru, Rh and Ir, derived from measurements, the mean absolute error was 0.33 eV (29% of the mean size) in rev-vdW-DF2, 0.49 (43%) in r²SCAN+rVV10, 0.33 (29%) in optB88-vdW and 0.29 (25%) in RPBE. In rev-vdW-DF2, all of them were too strong. RPBE's error is mostly that of NH₃ and two alkanes, which it binds too weakly or not at all. In rev-vdW-DF2, 7 differences between them of over 0.2 eV (0.61 on average) were 25% off, and 100% had the right sign. So rev-vdW-DF2 missed our pass mark (0.2 eV and 25%, with differences under 50% off and 85% right in sign). Trends between faces are barely tested. No measured case had a halogen, a precursor or a large ligand, or was on Mo or a compound.", "A random 75 early fragments were searched again, about three times as hard and from another seed. In rev-vdW-DF2 that found a state over 0.1 eV lower (3% of a mean formation energy) in 6 of them, by at most 0.8 eV. The larger ones among them had had about 50 to 65 starts on PET-MAD, where later ones have 112."], "adsorption_energy_eV": {"reaction": "SiBr2I2(g) → SiBr2I2*", "r²SCAN+rVV10": -1.11, "optB88-vdW": -1.36, "RPBE": 0.06, "signs": "differ, but only by RPBE's"}, "formation_energy_eV": {"reaction": "2 HBr(g) + SiH4(g) + 2 HI(g) → SiBr2I2* + 4 H2(g)", "r²SCAN+rVV10": -4.04, "optB88-vdW": -4.26, "RPBE": -2.41, "signs": "agree"}, "in_rev-vdW-DF2": {"bonded": "Br to 1 Si; I to 1 Si", "bonds_to_the_slab_Å": {"Br3–Si(s)": [2.37], "I4–Si(s)": [2.57]}, "own_bonds_Å": {"Br1–Si2": 2.3, "Si2–Br3": 2.75, "Si2–I4": 2.97, "Si2–I5": 2.65}, "bader_charge_e": -0.96, "bader_charges_e": {"Br1": -0.62, "Si2": 0.97, "Br3": -0.56, "I4": -0.36, "I5": -0.39}, "work_function_eV": {"clean": 4.63, "with_it": 5.28}, "largest_move_of_a_slab_atom_Å": 0.44, "wavenumbers_cm-1": "20 24 31 35 46 49 60 64 87 93 108 143 202 244 352", "poses_and_their_eV_above_it_on_the_structures_mesh": [["Br to 1 Si; I to 1 Si", 0.0], ["no bond to the slab", 0.49], ["I to 1 Si", 0.49], ["no bond to the slab", 0.51]], "structure_Å": "Br1 0.00 0.00 4.91; Si2 0.39 -0.23 2.65; Br3 -1.58 -2.14 2.38; I4 2.31 2.03 2.52; I5 2.32 -2.05 2.60; Si(s) -1.23 -1.73 0.07; Si(s) 2.00 1.58 0.02"}, "doubts": ["Some of these results are doubtful; see the notes after them."], "notes_on_the_results": {"doubts": ["It has a pose 0.62 eV lower in rev-vdW-DF2 that counts as broken, though its Si–I distance is only 3.15 Å, so its energy depends on where a bond is taken to end.", "In DFT 1 of its 7 starts didn't stay whole, and the lowest of those became SiBr2I* + I*, so this minimum may be a high and short-lived one, whose energy is no guide to how strongly the face binds it."]}, "run_times": ["a search for a fragment's poses with the learned potential PET-MAD (89 atoms): 392 s on 16 vCPUs (AMD EPYC).", "relaxations with a learned potential, and not DFT (89 atoms): 20 s on one shared H100.", "rev-vdW-DF2 relaxation of a slab, 8 runs (84 to 89 atoms): 26 to 526 s each on 16 vCPUs (AMD EPYC, Intel Xeon).", "rev-vdW-DF2 single point on a slab, with a search for lower electronic states, 3 runs (84 to 89 atoms): 15 to 370 s each on 16 vCPUs (AMD EPYC, Intel Xeon).", "r²SCAN+rVV10 single point on a slab, with a search for lower electronic states, 2 runs (84 to 89 atoms): 90 to 303 s each on 16 vCPUs (AMD EPYC, Intel Xeon).", "optB88-vdW single point on a slab, with a search for lower electronic states, 2 runs (84 to 89 atoms): 30 to 78 s each on 16 vCPUs (AMD EPYC).", "RPBE single point on a slab, with a search for lower electronic states, 2 runs (84 to 89 atoms): 32 to 39 s each on 16 vCPUs (AMD EPYC, Intel Xeon).", "rev-vdW-DF2 force constants of an adsorbate by finite differences in the DFT code (89 atoms): 981 s on 16 vCPUs (Intel Xeon)."]}